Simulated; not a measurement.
{"formula": "Ba2InRuO6", "space_group": "Fm-3m", "property": "electric field gradients and quadrupole couplings", "method": {"name": "r²SCAN", "program": "dft", "known_error": "In our tests on 74 crystals, none a known magnet or with a U, 83 quadrupole couplings lay typically 10% from the measured ones, but small ones can be far off, and in four salts with nearly degenerate d orbitals Fe's Mössbauer splittings were mostly 1.6 to 3 times too large."}, "notes": ["The gradients are for atoms at rest. Vzz is the tensor's principal value of largest size. A coupling is the size of eQVzz/h, for the isotope's tabulated quadrupole moment Q (Stone, IAEA, INDC(NDS)-0833, 2021).", "Spin–orbit coupling is left out, which can move the gradients at and beside In. In our tests it moved some heavy elements' by next to nothing, and Bi's in Bi₂Se₃ by over half.", "The gradients are those of the magnetic state, whose order, uneven filling of the orbitals or slight distortion can give a site a gradient or an asymmetry that the structure's symmetry forbids. Where it makes a site's atoms differ, the largest is given. An NQR line leaves out the hyperfine field of that order, which would split it.", "The remaining notes are on the crystal's structure and ground state.", "r²SCAN can choose the wrong magnetic order, or give one to a crystal that really has none."], "caution": "The crystal's structure or ground state is in some doubt; see the notes after the results.", "values": {"sites": {"Ba": {"Vzz_1e21_V_per_m2": 0.187, "asymmetry": 0.0, "isotope": "137Ba", "quadrupole_coupling_size_MHz": 1.07, "highest_NQR_line_MHz": 0.533}, "In": {"Vzz_1e21_V_per_m2": -0.015, "asymmetry": 0.0, "isotope": "115In", "quadrupole_coupling_size_MHz": 0.285, "highest_NQR_line_MHz": 0.048}, "Ru": {"Vzz_1e21_V_per_m2": -0.011, "asymmetry": 0.0, "isotope": "101Ru", "quadrupole_coupling_size_MHz": 0.125, "highest_NQR_line_MHz": 0.038}, "O": {"Vzz_1e21_V_per_m2": 9.71, "asymmetry": 0.0, "Vzz_axis": "along ⟨100⟩ (along its bonds to In and Ru)", "isotope": "17O", "quadrupole_coupling_size_MHz": 6.01, "highest_NQR_line_MHz": 1.8}}}, "structure": {"cell": {"a": 8.216}, "sites": [["Ba", "8c", 0.25, 0.25, 0.25], ["In", "4a", 0, 0, 0], ["Ru", "4b", 0.5, 0.5, 0.5], ["O", "24e", 0.2614, 0, 0]], "relaxed_in": "r²SCAN", "starting_structure": "a calculated one from the Alexandria database"}, "ground_state": {"method": "r²SCAN", "program": "dft", "energy_above_hull_meV_per_atom": 0, "magnetic_order": "antiferromagnetic"}, "notes_on_the_results": {"notes": ["Among the atoms of O, Vzz lies along 3 different directions.", "By Löwdin's projections, O's p orbital along the axis of Vzz holds 1.51 electrons, and the two across it 1.73 each on average. These counts move charge from anions to cations, so they compare only between sites with like neighbours, and to about 0.03 electron. In our tests such counts followed large changes of a gradient, but not always those of about 10%.", "The remaining notes are on the crystal's structure and ground state.", "Without a U, the gap in r²SCAN of a compound with moments on an open d shell can be several times too narrow.", "The ground state leaves out spin–orbit coupling, which is strong on Ru, and can change or remove the moments, and with them the order and any gap."]}, "run_times": {"this_property": ["r²SCAN single point with electric field gradients (20 atoms, 150 k-points, spin-polarised): 23 s on 16 vCPUs (AMD EPYC).", "r²SCAN single point (20 atoms, 150 k-points, spin-polarised): 20 s on 16 vCPUs (AMD EPYC).", "Together these used 11 vCPU-minutes."]}}